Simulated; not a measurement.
{"formula": "YScO2(O2)", "space_group": "Cm", "property": "point defect", "of": {"defect": "O vacancy", "site": ["O", "2a", 0.3278, 0, 0.0969]}, "method": {"name": "HSE06 supercell at one k-point, with the atoms held where r²SCAN left them after a search in PBEsol, and corrected for its size", "program": "VASP 6.6.1, with our DFT code for the band gap and the permittivities, and pydefect 0.10.1 for the correction", "known_error": "Seven anion vacancies' levels were 0.5 eV from measured ones on average."}, "notes": ["The remaining notes are on the crystal's structure and ground state.", "The gap in r²SCAN is typically 20 to 30% too narrow, by our tests."], "caution": "Some of these results are doubtful; see the notes after them.", "values": {"host_band_gap_eV": 5.45, "stable_charges": [0, -2], "further_charges_may_be_stable": true, "transition_levels": [{"charges": "0/-2", "above_valence_band_eV": 2.7, "below_conduction_band_eV": 2.75}]}, "structure": {"cell": {"a": 6.687, "b": 3.558, "c": 5.945, "beta": 96.06}, "sites": [["Y", "2a", 0, 0, 0], ["Sc", "2a", 0.3608, 0, 0.4551], ["O", "2a", 0.038, 0, 0.3874], ["O", "2a", 0.3278, 0, 0.0969], ["O", "2a", 0.5855, 0, 0.7637], ["O", "2a", 0.7762, 0, 0.6639]], "relaxed_in": "r²SCAN", "starting_structure": "a calculated one from the Alexandria database"}, "ground_state": {"method": "r²SCAN", "program": "our DFT code", "energy_above_hull_meV_per_atom": 76, "magnetic_order": "none"}, "notes_on_the_results": {"notes": ["Charges from +2 to −2 were calculated, in a supercell of 78 atoms whose images lie 9.8 Å apart. There, at one mean-value k-point, away from Γ, VASP relaxed 15 defect structures with PBEsol, and then, with r²SCAN, the best at each charge that the defect held. A relaxation stops, often at its first step in the second functional, once it is predicted to gain under 4 meV more in the first or 8 meV in the second, and that gain is counted. One that runs out of steps may have up to 50 meV left. The size correction (after Kumagai and Oba) uses a static permittivity of 11.9 to 13.9 by axis. Of three sites it is on the one that is lowest at a charge of 0, by 0.00 and 0.44 eV in PBEsol. Its other charges were started only there, and on another site its levels may differ. Of the four sites that O has, only three were calculated.", "VASP then ran HSE06 on four of the defect's structures and on the perfect cell, with the atoms held. Those are the states that were stable in r²SCAN or might become so, and the hybrid hasn't tested any other charge. The valence-band top is the perfect cell's highest level, moved by r²SCAN's step from its k-point to the true top, and the gap of 5.4 eV is HSE06's by our DFT code.", "As the Fermi level rises through the gap, the defect's charge goes from 0 to −2. (0/−2) lies 2.70 eV above the valence-band top and 2.75 eV below the conduction-band bottom. It takes more than one electron at once, but there the charge −1 lies 0.07 eV higher, so near that a negative U isn't shown. No positive state was found to be stable in the gap (though the crossing (+2/0) lies only 0.01 eV inside the valence band).", "Counting from the valence-band top, the study from r²SCAN's energies, in the same gap, has (0/−1) at 2.56 eV; (−1/−2) at 2.56 eV.", "At a charge of 0, one O atom nearby moves 2.8 Å, into the empty site (so that the vacancy is then on that atom's site), and then has 1 Sc at 2.11 Å and 3 Y at 2.19 to 2.24 Å. At a charge of −2, one O atom nearby moves 2.9 Å, into the empty site (so that the vacancy is then on that atom's site), and then has 3 Y at 2.18 to 2.25 Å, 1 Sc at 2.18 Å and 1 O at 2.64 Å, while one other O atom moves 2.2 Å towards the site.", "At a charge of −2, HSE06 leaves a force of 0.8 eV/Å, net of any in the perfect cell, on an atom, so that state might gain up to some tenths of an eV by relaxing.", "At a charge of 0 and −2 the vacancy has moved from the site that is named to a neighbouring one, which may be of another kind. Only the nearest neighbours are listed, so longer bonds may be left out.", "HSE06 often makes so wide a gap too narrow, by a few tenths of an eV or, in the widest, by over 2 eV, so levels may lie further from one edge or both than is given, and one just inside the true gap may be missed."]}, "run_times": {"this_property": ["Our DFT code, r²SCAN single point (6 atoms, 128 k-points): 7 s on 4 vCPUs (Intel Xeon 6975P-C).", "Our DFT code, HSE06 single point with band energies (6 atoms, 100 k-points, bands at 5 k-points): 29 s on 16 vCPUs (AMD EPYC).", "Our DFT code, r²SCAN single point with band energies (6 atoms, 288 k-points, bands at 4 k-points): 7 s on 4 vCPUs (AMD EPYC).", "Our DFT code, r²SCAN DFPT Γ-point phonons, permittivity and Born charges with their ground state (6 atoms, 128 k-points, further k-points of its own for the field's response): 10 s on 16 vCPUs (AMD EPYC).", "pydefect, finite-size charge corrections, 18 runs: 2 to 3 s each on 4 vCPUs (AMD EPYC), summing to 43 s.", "Its runs, timed or not, include those on the perfect crystal, and the semilocal search for the defect's structures."]}}